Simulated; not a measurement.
{"material": "amorphous SiO₂/largely crystalline HfO₂ with an oxide layer of 75% Na and 25% Ga", "family": "dipole layers between amorphous silica and largely crystalline hafnia", "design": {"dopant": "Ga", "codopant": "Na", "share": 75}, "added_cations_1e14_per_cm2": {"Ga": 1.81, "Na": 5.44}, "method": "Learned potentials made this structure. NEP89 quenched the two films, and PET-MAD relaxed them, and then, with every mass set to 25 u, melted the middle of the stack at 5000 K, held it at 3200 K for 4.5 ps, cooled it to 1400 K in 9 ps and then to 100 K, and relaxed it. r²SCAN at 500 eV (PAW, Γ point, dipole correction) then relaxed it for up to 12 steps, towards 0.12 eV/Å. Atoms tagged 0 stayed where the potentials put them, and those tagged 2 moved as one body. The undoped stacks' and crystalline oxides' values were calculated beforehand in the DFT code, with the same PAW files. A threshold shift is the vacuum step of a blank, which is the same stack with a layer of HfO₂, less this stack's.", "check_against_measurements": "This method missed its check: for six elements, differences between mean shifts were 0.32 V off, where 0.25 was allowed and predicting no change gives 0.44. That supports a large change's direction, and not its size. The other quantities are unchecked. No measured shift was compared for Ga. No measured shift was compared for Na.", "limits": "There is no silicon channel, gate metal or fixed charge, and the layer was put at the interface by hand. The potentials have no explicit long-range electrostatics. PET-MAD's energies favour large dipoles more than r²SCAN's do, so it probably exaggerates differences between layers. The slab's free faces can set its gap. The melt's height is fixed by an assumed volume for each oxide, which the added thickness mostly repeats.", "note": "This is one small glass. Its step scatters from glass to glass by 0.6 to 1.2 V, depending on the layer, so only the mean of many is a prediction. A state's shares are as the DFT code divides it among the atoms, and another division would give other shares.", "zero_of_the_shifts": "The blank only adds HfO₂ to HfO₂, which should shift nothing, yet its vacuum step lies 0.26 ± 0.05 V from that of the stack with no layer, for an unknown cause. So the zero of these shifts is unsure by about that much, and those from the blank were mostly more negative than the measured ones.", "threshold_shift_of_all_cells_V": {"mean": -1.174, "standard_error": 0.081, "cells": 125, "mean_from_the_stack_with_no_layer": -0.91}, "r2SCAN": {"vacuum_step_hafnia_less_silica_eV": 1.319, "slab_gap_eV": 2.87, "highest_filled_state_shares": {"O": 0.95, "Si": 0.0, "Hf": 0.05, "Na": 0.0, "Ga": 0.0}, "lowest_empty_state_shares": {"O": 0.68, "Si": 0.28, "Hf": 0.0, "Na": 0.04, "Ga": 0.0}, "threshold_shift_V": -3.021, "largest_force_left_eV_per_angstrom": 0.108, "dopants": {"Ga": {"effective_coordination_number": 4.39, "oxygen_bond_angstrom": 1.875, "share_of_its_oxygens_on_Si": 0.33, "share_of_its_oxygens_on_Hf": 0.78}, "Na": {"effective_coordination_number": 4.13, "oxygen_bond_angstrom": 2.364, "share_of_its_oxygens_on_Si": 0.76, "share_of_its_oxygens_on_Hf": 0.52}}, "Si_O_Si_bridges": 39, "oxygens_on_one_Si": 17, "O_O_bonds": 0}, "structure_from_the_learned_potentials": {"cell_angstrom": [10.5, 10.5, 28.0], "elements": "O O O O O Si Si Si Si O Si Si O O O O O O O O Si Si O O Si Si O O O O Si O O Si Si O O Si O O Si Si Si Si O Si O O O O O O Si Si O O O Si O O O O O Si O O O O O Si O O Hf O Hf Hf Hf Hf O O O O O O O O O O O Hf O O O O O O O O O O O O O O Hf Hf Hf O O O O O Hf Hf Hf O O O O O Hf Hf Hf Hf Hf Hf O Hf O Hf Hf O O O O O Hf Hf O O Hf O O O Na Ga O O Na Na O Na Na O O Ga Na O", "tags": "01101001111001001110010101100011110000111111101110000111000000000011100122111121112121122122212112121221121221212121121212212222112211112122211211111111111111", "positions_angstrom": [[1.5, 6.109, 8.536], [0.763, 3.849, 14.892], [9.703, 8.971, 11.304], [9.453, 1.032, 5.209], [10.191, 6.628, 12.614], [4.208, 8.184, 6.214], [9.647, 2.476, 6.004], [9.295, 6.393, 14.025], [10.421, 7.531, 11.305], [3.357, 9.227, 10.011], [8.707, 3.74, 8.803], [3.072, 6.487, 8.403], [7.533, 4.379, 7.906], [10.255, 6.787, 15.25], [8.498, 3.562, 5.591], [2.8, 2.696, 7.528], [2.165, 1.715, 9.701], [0.941, 3.131, 11.696], [3.86, 7.799, 12.28], [9.347, 2.106, 7.567], [7.524, 4.675, 6.319], [2.007, 4.123, 15.868], [7.769, 8.031, 7.648], [5.557, 5.874, 14.046], [6.704, 9.218, 7.678], [10.44, 6.206, 8.616], [5.677, 3.819, 15.799], [3.265, 4.152, 5.444], [8.193, 6.123, 5.935], [9.105, 8.671, 5.408], [1.779, 1.883, 11.265], [5.715, 1.592, 13.193], [9.313, 0.513, 9.692], [6.727, 1.308, 14.479], [9.963, 10.041, 5.721], [0.976, 9.902, 5.201], [5.645, 8.907, 6.493], [2.952, 1.328, 8.393], [3.21, 1.863, 12.072], [3.622, 0.232, 13.969], [4.863, 5.088, 15.279], [3.108, 7.878, 10.919], [9.932, 0.07, 11.169], [4.345, 0.864, 12.685], [9.973, 4.646, 8.443], [2.338, 2.895, 5.972], [9.048, 0.829, 12.275], [3.618, 6.643, 9.921], [1.704, 5.288, 16.984], [3.351, 7.867, 7.568], [0.69, 3.065, 5.84], [9.98, 10.101, 7.343], [4.397, 5.188, 6.082], [4.701, 10.088, 9.797], [5.934, 9.223, 9.145], [5.094, 6.316, 16.358], [5.934, 4.643, 5.879], [2.359, 10.478, 5.816], [3.961, 5.355, 7.651], [3.424, 9.337, 5.394], [2.252, 0.192, 7.449], [2.692, 1.472, 5.222], [4.458, 0.77, 8.657], [8.807, 7.499, 6.541], [10.143, 7.243, 7.404], [4.354, 6.725, 5.468], [9.837, 6.704, 10.018], [0.977, 0.436, 11.467], [8.326, 3.085, 10.131], [9.003, 0.622, 8.124], [7.481, 0.161, 7.695], [1.499, 7.724, 11.1], [4.033, 4.994, 22.37], [5.183, 3.243, 22.795], [8.092, 8.353, 18.597], [5.678, 2.714, 17.468], [0.092, 6.706, 17.218], [0.395, 10.006, 16.436], [10.433, 3.253, 22.799], [1.546, 8.236, 16.912], [3.904, 6.746, 18.881], [1.771, 3.269, 19.174], [2.741, 3.251, 22.745], [9.523, 3.3, 19.317], [5.503, 4.995, 20.981], [7.982, 7.34, 13.924], [0.133, 9.571, 14.499], [5.502, 8.496, 20.978], [10.429, 10.252, 22.794], [4.28, 10.34, 16.134], [7.987, 10.25, 22.744], [8.029, 8.5, 20.787], [5.504, 1.498, 20.976], [6.944, 8.031, 16.934], [2.738, 10.248, 22.741], [9.619, 8.704, 17.35], [10.056, 1.404, 15.299], [2.782, 1.503, 20.786], [5.802, 1.193, 15.833], [2.78, 8.502, 20.782], [4.369, 8.95, 17.667], [5.18, 10.247, 22.791], [5.178, 6.745, 22.793], [0.011, 0.994, 17.896], [8.371, 4.679, 18.701], [1.368, 10.253, 21.268], [2.291, 1.539, 18.287], [8.031, 4.999, 20.789], [10.429, 6.749, 22.795], [4.964, 8.859, 14.985], [7.986, 6.753, 22.744], [7.994, 2.542, 17.11], [6.621, 3.247, 21.269], [6.348, 7.544, 15.074], [1.371, 3.253, 21.27], [1.847, 10.191, 19.14], [6.71, 6.796, 19.136], [8.033, 1.502, 20.788], [7.597, 10.31, 18.938], [7.99, 3.25, 22.746], [2.83, 5.008, 18.732], [4.03, 8.496, 22.367], [9.281, 8.5, 22.372], [9.241, 3.344, 15.488], [6.617, 6.746, 21.27], [9.284, 4.999, 22.373], [2.736, 6.752, 22.737], [4.036, 1.496, 22.37], [1.409, 6.741, 19.1], [8.781, 1.555, 18.706], [6.619, 10.248, 21.269], [0.252, 8.502, 20.982], [8.93, 4.813, 14.031], [6.774, 3.314, 19.12], [4.29, 1.247, 17.884], [2.313, 0.196, 16.444], [9.284, 1.502, 22.373], [2.636, 8.387, 18.624], [0.254, 1.505, 20.982], [2.782, 4.997, 20.784], [1.366, 6.751, 21.266], [9.237, 6.59, 18.751], [4.373, 4.043, 18.125], [0.252, 5.001, 20.98], [9.268, 3.341, 12.226], [5.37, 7.293, 17.93], [3.278, 4.723, 14.969], [7.504, 10.377, 14.388], [5.575, 6.458, 11.954], [2.525, 8.629, 13.94], [9.351, 4.86, 16.903], [7.077, 1.5, 11.263], [1.751, 1.605, 14.474], [2.378, 2.751, 16.582], [5.048, 0.173, 11.286], [9.277, 0.234, 14.056], [1.512, 4.884, 12.959], [7.802, 2.486, 14.325]]}, "structure_after_r2SCAN": {"cell_angstrom": [10.5, 10.5, 28.0], "elements": "O O O O O Si Si Si Si O Si Si O O O O O O O O Si Si O O Si Si O O O O Si O O Si Si O O Si O O Si Si Si Si O Si O O O O O O Si Si O O O Si O O O O O Si O O O O O Si O O Hf O Hf Hf Hf Hf O O O O O O O O O O O Hf O O O O O O O O O O O O O O Hf Hf Hf O O O O O Hf Hf Hf O O O O O Hf Hf Hf Hf Hf Hf O Hf O Hf Hf O O O O O Hf Hf O O Hf O O O Na Ga O O Na Na O Na Na O O Ga Na O", "tags": "01101001111001001110010101100011110000111111101110000111000000000011100122111121112121122122212112121221121221212121121212212222112211112122211211111111111111", "positions_angstrom": [[1.5, 6.109, 8.536], [0.959, 3.902, 14.87], [9.625, 9.002, 11.24], [9.453, 1.032, 5.209], [10.378, 6.735, 12.531], [4.208, 8.184, 6.214], [9.647, 2.476, 6.004], [9.562, 6.501, 14.002], [10.393, 7.59, 11.189], [3.419, 9.261, 10.075], [8.718, 3.769, 8.809], [3.072, 6.487, 8.403], [7.533, 4.379, 7.906], [10.655, 6.841, 15.124], [8.498, 3.562, 5.591], [2.8, 2.696, 7.528], [2.141, 1.742, 9.67], [0.997, 3.083, 11.738], [3.462, 7.659, 12.343], [9.347, 2.106, 7.567], [7.524, 4.675, 6.319], [2.232, 4.207, 15.797], [7.769, 8.031, 7.648], [5.756, 5.979, 13.938], [6.704, 9.218, 7.678], [10.439, 6.201, 8.61], [5.905, 3.944, 15.706], [3.265, 4.152, 5.444], [8.193, 6.123, 5.935], [9.105, 8.671, 5.408], [1.825, 1.846, 11.259], [5.82, 1.697, 13.113], [9.33, 0.552, 9.678], [6.88, 1.446, 14.387], [9.963, 10.041, 5.721], [0.976, 9.902, 5.201], [5.645, 8.907, 6.493], [2.952, 1.328, 8.393], [3.307, 1.837, 11.966], [3.74, 0.292, 13.932], [5.068, 5.198, 15.188], [2.977, 7.91, 10.89], [9.972, 0.084, 11.149], [4.463, 0.91, 12.654], [9.985, 4.641, 8.382], [2.338, 2.895, 5.972], [9.161, 0.902, 12.247], [3.606, 6.68, 9.919], [1.933, 5.376, 16.905], [3.351, 7.867, 7.568], [0.69, 3.065, 5.84], [9.98, 10.101, 7.343], [4.397, 5.188, 6.082], [4.751, 10.104, 9.813], [5.938, 9.213, 9.126], [5.278, 6.442, 16.248], [5.934, 4.643, 5.879], [2.359, 10.478, 5.816], [3.961, 5.355, 7.651], [3.424, 9.337, 5.394], [2.252, 0.192, 7.449], [2.692, 1.472, 5.222], [4.458, 0.77, 8.657], [8.807, 7.499, 6.541], [10.143, 7.243, 7.404], [4.354, 6.725, 5.468], [9.751, 6.672, 9.98], [1.041, 0.382, 11.396], [8.342, 3.129, 10.141], [9.003, 0.622, 8.124], [7.481, 0.161, 7.695], [1.38, 7.88, 10.675], [4.262, 5.098, 22.287], [5.412, 3.347, 22.712], [8.308, 8.458, 18.512], [5.881, 2.822, 17.378], [0.334, 6.809, 17.149], [0.586, 10.131, 16.409], [10.662, 3.357, 22.716], [1.765, 8.351, 16.828], [4.133, 6.85, 18.805], [1.994, 3.378, 19.088], [2.97, 3.355, 22.663], [9.723, 3.436, 19.178], [5.732, 5.098, 20.898], [8.284, 7.482, 14.0], [0.304, 9.678, 14.467], [5.731, 8.6, 20.896], [10.658, 10.356, 22.711], [4.468, 10.446, 16.06], [8.217, 10.354, 22.662], [8.259, 8.604, 20.704], [5.733, 1.602, 20.893], [7.137, 8.129, 16.856], [2.967, 10.352, 22.659], [9.823, 8.774, 17.246], [10.206, 1.509, 15.243], [3.011, 1.607, 20.704], [5.951, 1.331, 15.727], [3.009, 8.606, 20.699], [4.573, 9.047, 17.57], [5.409, 10.351, 22.709], [5.407, 6.849, 22.711], [0.198, 1.11, 17.829], [8.565, 4.839, 18.633], [1.597, 10.357, 21.186], [2.515, 1.643, 18.23], [8.26, 5.103, 20.706], [10.658, 6.853, 22.712], [5.212, 9.006, 14.877], [8.215, 6.857, 22.662], [8.175, 2.601, 16.984], [6.851, 3.351, 21.186], [6.548, 7.655, 14.986], [1.601, 3.357, 21.188], [2.054, 10.29, 19.049], [6.946, 6.871, 19.04], [8.262, 1.606, 20.705], [7.81, 10.411, 18.845], [8.219, 3.354, 22.663], [3.056, 5.109, 18.659], [4.26, 8.6, 22.284], [9.51, 8.604, 22.29], [9.412, 3.45, 15.429], [6.847, 6.85, 21.187], [9.513, 5.103, 22.29], [2.966, 6.856, 22.655], [4.265, 1.6, 22.287], [1.635, 6.846, 19.0], [8.962, 1.69, 18.629], [6.848, 10.352, 21.186], [0.482, 8.606, 20.9], [9.182, 4.928, 13.955], [7.01, 3.393, 19.021], [4.507, 1.344, 17.808], [2.506, 0.296, 16.377], [9.514, 1.606, 22.291], [2.86, 8.492, 18.55], [0.483, 1.609, 20.9], [3.011, 5.1, 20.702], [1.596, 6.854, 21.183], [9.476, 6.708, 18.681], [4.607, 4.172, 18.028], [0.481, 5.105, 20.898], [9.3, 3.364, 12.245], [5.587, 7.379, 17.844], [3.487, 4.81, 14.869], [7.644, 10.509, 14.302], [5.058, 6.155, 11.92], [2.459, 8.534, 14.188], [9.502, 5.002, 16.798], [7.194, 1.486, 11.267], [1.906, 1.693, 14.458], [2.64, 2.843, 16.508], [5.179, 0.18, 11.272], [9.43, 0.314, 14.041], [1.49, 4.947, 12.947], [7.956, 2.624, 14.205]]}, "run_times": ["melt and quench of 2 cells with the learned potential PET-MAD, 64 runs (158 atoms): 2,685 to 6,241 s each on 4 vCPUs (AMD EPYC, Intel Xeon).", "r²SCAN relaxation, 125 runs (158 atoms): 138 to 780 s each on 16 vCPUs (AMD EPYC, Intel Xeon).", "HSE06 single point, 4 runs (158 atoms): 514 to 1,085 s each on 16 vCPUs (AMD EPYC, Intel Xeon)."]}